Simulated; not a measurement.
{"formula": "Cs3TaS4", "space_group": "Pnma", "property": "large polarons", "method": {"name": "r²SCAN+rVV10, by Fröhlich's model and Feynman's solution of it, from the band masses, the Born charges and the vibrations at Γ, with the response to a field in r²SCAN", "program": "dft", "known_error": "In our tests on six simple semiconductors and halides, the electrons' coupling lay within 20% of the value that follows from measurements in five (listed by Devreese, arXiv:cond-mat/0004497) and was half of it in CuCl (whose measured phonon we took from memory), and holes, edges of d or f bands and compounds of Pb, Bi or Po weren't tested."}, "notes": ["Spin–orbit coupling is left out. Where an edge is made of the levels of Ta, other than s levels, it can change that carrier's mass severalfold, and the other values change with the mass.", "Masses are in electron masses, at the polar phonons' energy from each band edge, and α is the Fröhlich coupling. The model leaves out short-range forces, which can trap a carrier whatever its α.", "Here k is in the reciprocal vectors of the cell that is given.", "The remaining notes are on the crystal's structure and ground state.", "The gap in r²SCAN+rVV10 is typically 20 to 30% too narrow, by our tests."], "caution": "Some of these results are doubtful; see the notes after them.", "values": {"electron_frohlich_coupling": null, "electron_polaron_binding_meV": null, "electron_polaron_mass_m_e": null, "hole_frohlich_coupling": null, "hole_polaron_binding_meV": null, "hole_polaron_mass_m_e": null, "mean_longitudinal_polar_phonon_meV": null}, "structure": {"cell": {"a": 9.91, "b": 11.494, "c": 9.93}, "sites": [["Cs", "4c", 0.1492, 0.25, 0.0872], ["Cs", "8d", 0.0461, 0.5393, 0.2915], ["Ta", "4c", 0.2222, 0.25, 0.5179], ["S", "4c", 0.0095, 0.25, 0.43], ["S", "4c", 0.2076, 0.25, 0.7461], ["S", "8d", 0.1678, 0.5861, 0.9522]], "relaxed_in": "r²SCAN+rVV10", "starting_structure": "a measured one from the Crystallography Open Database"}, "ground_state": {"method": "r²SCAN+rVV10", "program": "dft", "energy_above_hull_meV_per_atom": 0, "magnetic_order": "none"}, "notes_on_the_results": {"notes": ["A polar vibration is so soft that the coupling depends on small errors in the forces. The lowest polar one lies at 33 cm⁻¹, and its kinetic energy is 55% Cs, 29% Ta and 16% S. Adding (2.5 meV)² to the square of each vibration's energy changes the coupling by more than our limit of 8%.", "ε∞ is 3.48 and ε₀ is 7.06, and 1/ε∞ − 1/ε₀, as a mean over directions, is 0.144. The longitudinal polar modes that screen most lie between 5 and 54 meV. One mean stands for them only roughly. Of all this, only ε∞ counts as a value.", "Electrons, at Γ: the conductivity mass is 2.1, and α uses ⟨√m⟩² = 2.2. Summed over the polar modes, α is 6.95, and with a mean phonon of 15 meV the length √(ħ/2mω) is 10.7 Å. The polaron is bound by 122 meV, and its mass is 35. The polaron's binding and mass are unsure, since so strongly coupled a carrier may well trap itself and hop, which a large polaron's model doesn't describe. None of these numbers for the electrons counts as a value, since they rest on that soft vibration.", "Holes, at a point near k = (0, 0, 0.33): the conductivity mass is 4.1, and α uses ⟨√m⟩² = 5.0, over 2 bands. Summed over the polar modes, α is 10.04, and with a mean phonon of 16 meV the length √(ħ/2mω) is 7.0 Å. The polaron is bound by 213 meV, and its mass is 1400. With the band's anisotropy, the coupling is taken to add to the polaron's mass as α = 12.57 would in a round band. The bands' mixing, which is left out, would make the polaron heavier. By direction and band, the masses run from about 2.8 to 29 or more, so one mass stands for them only roughly. The polaron's binding and mass are unsure, since so strongly coupled a carrier may well trap itself and hop, which a large polaron's model doesn't describe. None of these numbers for the holes counts as a value, since they rest on that soft vibration.", "The lowest vibration at Γ, at 18 cm⁻¹, is too near zero to tell whether the crystal would distort."]}, "run_times": {"this_property": ["r²SCAN+rVV10 finite-difference Γ-point phonons with their ground state (32 atoms, 8 k-points): 5.3 min on 16 vCPUs (Intel Xeon).", "r²SCAN DFPT permittivity and Born charges with their ground state (32 atoms, 8 k-points, further k-points of its own for the field's response): 60 s on 16 vCPUs (AMD EPYC).", "r²SCAN+rVV10 single point with band energies, 2 runs (32 atoms, 8 k-points): 81 s (bands at 56 k-points) and 2.5 min (bands at 105 k-points) on 16 vCPUs (Intel Xeon).", "Together these used 2.7 vCPU-hours."]}}